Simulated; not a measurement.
{"formula": "BaSr2CaNi", "space_group": "P4/mmm", "property": "plasma frequency and Fermi velocity", "method": {"name": "r²SCAN", "program": "The DFT code and BoltzTraP2 26.3.1", "known_error": "In our tests on 28 metals, its plasma frequencies missed the measured ones by 13% in the median and were mostly too high, most of all in the magnets Fe and FeSn, at 1.7 and 2.6 times the measured."}, "notes": ["BoltzTraP2 interpolated the bands from 252 irreducible k-points. The sums over the Fermi surface are at 300 K, without spin–orbit coupling. The plasma frequency is Drude's, unscreened. All electrons are taken to have one mean free path λ, which isn't calculated. Correlations that make electrons heavier are left out.", "These are the figures of the magnetic order that is given, and can change much with that order.", "The remaining notes are on the crystal's structure and ground state.", "r²SCAN can give a metal moments that are too large, or that the real one lacks, and can choose the wrong order."], "structure": {"cell": {"a": 6.035, "c": 5.836}, "sites": [["Ba", "1a", 0, 0, 0], ["Sr", "2e", 0, 0.5, 0.5], ["Ca", "1c", 0.5, 0.5, 0], ["Ni", "1d", 0.5, 0.5, 0.5]], "relaxed_in": "r²SCAN", "starting_structure": "a calculated one from the Alexandria database"}, "values": {"plasma_frequency_eV": 2.54, "rms_fermi_velocity_1e5_m_per_s": 3.89, "resistivity_times_mean_free_path_1e-16_ohm_m2": 31.5, "lowest_plasma_frequency_eV": 2.49, "highest_plasma_frequency_eV": 2.64, "resistivity_times_mean_free_path_along_best_axis_1e-16_ohm_m2": 28.8, "resistivity_times_mean_free_path_along_worst_axis_1e-16_ohm_m2": 33.1, "spin_polarisation_of_current_percent": -21}, "ground_state": {"method": "r²SCAN", "program": "dft", "energy_above_hull_meV_per_atom": 93, "magnetic_order": "ferromagnetic"}, "notes_on_the_results": {"notes": ["The plasma frequency is 2.49 eV in the ab plane and 2.64 along c, with a root mean square of 2.54.", "The resistivity times λ is 33.1 × 10⁻¹⁶ Ω m² in the ab plane and 28.8 along c, with a harmonic mean of 31.5.", "The mean plasma frequency is 1.60 eV for the majority spin and 1.98 eV for the minority spin, which add in squares. In these sums the two spins have 0.17 and 0.52 states per eV and atom, with root-mean-square velocities of 4.90 and 3.49 × 10⁵ m/s. With one relaxation time, the current's spin polarisation is 21%, in favour of the minority spin."]}, "run_times": {"this_property": ["r²SCAN single point with band energies (5 atoms, 384 k-points, bands at 48 k-points, spin-polarised): 54 s on 4 vCPUs (Intel Xeon).", "r²SCAN single point with band energies, 4 runs (5 atoms, 384 k-points, spin-polarised): from 10 s (bands at 105 k-points) to 51 s (bands at 320 k-points) on 16 vCPUs, summing to 1.8 min.", "BoltzTraP2, band interpolation and Boltzmann transport, 3 runs (5 atoms): from 6 s (9 bands, 48 irreducible k-points) to 7 s (10 bands, 252 irreducible k-points) on 4 vCPUs (Intel Xeon), summing to 19 s.", "Together these used 33 vCPU-minutes."]}}